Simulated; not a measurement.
{"series": "Permittivity and gap: rutile TiO₂ with 1 Ga for Ti in 16 formula units, made neutral, in the lowest arrangement found, stress-free", "what_changes": "what makes it neutral", "about": "These values are gathered from the members' own records, and the series may have further members that aren't given here. A pair of members is compared in the methods that have both. The methods disagree on it if two put it in opposite orders, each by more than any stated margin, and it's otherwise too close to tell if one is within that margin. Signs are counted likewise. A percentage is null where the mean size is within the margin. Agreement between methods doesn't show that they're right.", "quantities": [{"quantity": "1000 over the mean static permittivity"}, {"quantity": "the permittivity between fields of ±1 MV/cm along the most polarisable axis", "methods_and_checks": ["DFT in VASP at 0 K, in small ordered cells, from structures that the learned potential PET-MAD proposed. Each functional has its own relaxations. Of the checks against measurements that bear on such cells, r²SCAN+rVV10 passed none and missed 1, as the members' records say. A doped cell is one arrangement in one shape of cell, either of which can decide the sign of a change."], "agreement": {"margin": 6.2, "all methods": {"on_each_pair's_order": {"agree": 16, "disagree": 1, "too_close_to_tell": 4}}, "LDA against r²SCAN+rVV10": {"on_each_pair's_order": {"agree": 17, "disagree": 1, "too_close_to_tell": 3}, "mean_difference": -5.86, "mean_absolute_difference_as_percent_of_the_mean_size": 12.2}}}, {"quantity": "the gap, in eV", "methods_and_checks": ["DFT in VASP at 0 K, in small ordered cells, from structures that the learned potential PET-MAD proposed. Each functional has its own relaxations, but for the hybrids and any G₀W₀, which are on the r²SCAN+rVV10 structures. Of the checks against measurements that bear on such cells, HSE06 passed 1 and missed none, as the members' records say. A doped cell is one arrangement in one shape of cell, either of which can decide the sign of a change."], "agreement": {"margin": 0.02, "all methods": {"on_each_pair's_order": {"agree": 16, "disagree": 1, "too_close_to_tell": 4}}, "LDA against r²SCAN+rVV10": {"on_each_pair's_order": {"agree": 16, "disagree": 0, "too_close_to_tell": 5}, "mean_difference": -0.389, "mean_absolute_difference_as_percent_of_the_mean_size": 17.4}, "HSE06 against r²SCAN+rVV10": {"on_each_pair's_order": {"agree": 18, "disagree": 0, "too_close_to_tell": 3}, "mean_difference": 1.18, "mean_absolute_difference_as_percent_of_the_mean_size": 52.9}, "dielectric-dependent hybrid against r²SCAN+rVV10": {"on_each_pair's_order": {"agree": 18, "disagree": 0, "too_close_to_tell": 3}, "mean_difference": 0.886, "mean_absolute_difference_as_percent_of_the_mean_size": 39.6}}}]}